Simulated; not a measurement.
{"molecule": "IrCl(CO)2", "what": "How dicarbonylchloroiridium ionises, takes up an electron and breaks into ions, in the gas", "formula": "C2ClIrO2", "ligands": {"CO": "carbonyl"}, "about": "Each species is calculated as one molecule in vacuum, in its lowest form found. Molecules are chosen to fill series, and some have never been made.", "series": ["The ions of MCl(CO)2, in the gas", "The ions of Ir(CO)2X, in the gas", "The ions of IrCl(CO)ₙ, in the gas", "Ions by the loss of Cl from MCl(CO)2, in the gas", "Ions by the loss of X from Ir(CO)2X, in the gas", "Ions by the loss of Cl from IrCl(CO)ₙ, in the gas", "Ions by the loss of CO from MCl(CO)2, in the gas", "Ions by the loss of CO from Ir(CO)2X, in the gas", "Ions by the loss of CO from IrCl(CO)ₙ, in the gas"], "method": {"program": "PySCF 2.15.1, with density fitting. Our own code converges most of its orbitals, by direct minimisation, moves the atoms, and does some of its sums in a faster order.", "structures": "Relaxed in ωB97X-D3(BJ) and def2-TZVP (def2-SVP on C and H past 12 atoms), with core potentials beyond Kr, and with diffuse s and p functions for an anion. Differences of its forces gave the harmonic vibrations. Hirshfeld's charges and spins rest on spherical, spin-restricted Hartree–Fock atoms in their ground configurations, with fractional fillings.", "search": "A neutral's shapes, conformers and spins were searched with the learned potential OrbMol-v2, and then with DFT. Each ion was relaxed in its likely spins, first in def2-SVP, from the neutral's structure, from forms that the potential proposed and, with up to 8 atoms, from stretched and bent ones. It's the lowest form that any start reached, even if its bonds changed. Other isomers weren't searched for, and may lie lower.", "energies": "Differences of single points on those structures, with all electrons and scalar relativity (X2C), in x2c-TZVPPall with diffuse s, p and d functions (on H, x2c-TZVPall with a diffuse s). Each electronic state is the lowest found in ωB97X-D3(BJ), and the other methods start from it. Open shells are unrestricted, and so is a singlet where that was found to lower it. The main method is ωB97M-V, whose VV10 term is added after convergence, and B2GP-PLYP is a double hybrid. Each species has the spin that is lowest in ωB97M-V, unless all three other functionals put another lower. PBE0, and r²SCAN more so, tend to spread a hole or an extra electron too widely, which makes such ions too stable. An anion counts only if it holds its electron, in ωB97M-V and at its own structure, since the energy of one that doesn't depends on the basis.", "CCSD(T)": "On BHandHLYP's determinant of the same state, in x2c-QZVPPall with diffuse s to f functions (on H, x2c-TZVPPall with diffuse s and p). The empty orbitals are cut to the natural ones with fillings over about 10⁻⁴, and MP2 adds the rest. The valence is correlated, with the outer core of groups 1 to 12 and the filled d shell of groups 13 and 14. It isn't extrapolated to a complete basis.", "shared_terms": "Every method's value includes the same spin–orbit shift, from two-component X2C with Boettger's screening, in a split-valence basis, with 30% exact and 70% non-collinear Slater exchange, whose spin part is scaled where a transition metal's spin would otherwise change. In tests that scaling itself lowered a state by up to 0.14 eV (2% of an ionisation energy), and which states had it isn't recorded. The shift can also miss much of a degenerate level's lowering, which matters most in small radicals of heavy metals. Adiabatic values and thresholds are for 0 K, with the same unscaled zero-point energies. Vertical ones have none. An affinity is positive where the anion lies below the neutral.", "neutrals_whose_search_was_refined_in_PBE0-D3(BJ)_in_dft": ["IrCl(CO)2", "Ir(CO)2", "IrCl(CO)", "CO"]}, "checks_against_measurements": ["On 24 measured vertical ionisation energies of transition metals' compounds (d⁰ and d¹⁰ halides and oxides, metallocenes and two carbonyls), ωB97M-V is off by a mean of 0.22 eV (2.3%), which passes the limit of 5% that was set beforehand, as do its trends. It had no case like this one, so this counts as unchecked.", "On 23 measured adiabatic ionisation energies of transition metals' compounds (small oxides, carbonyls, Cp compounds and three monofluorides), ωB97M-V is off by a mean of 0.22 eV (2.9%), which passes the limit of 5% that was set beforehand, as do its trends. It had no case like this one, so this counts as unchecked.", "On 36 measured adiabatic electron affinities of transition metals' compounds (mostly oxides and carbonyls, with only two halides), ωB97M-V is off by a mean of 0.20 eV (9.8%), which passes the limit of 12% that was set beforehand, as do its trends. It had no case like this one, so this counts as unchecked.", "On 14 measured vertical detachment energies (two thirds of them of metal halides' closed-shell anions), ωB97M-V is off by a mean of 0.13 eV (2.7%), but that is too few to judge. It gave no value for 1 more. Its mean signed error is -2.0%, and its largest is 0.22 eV. Its differences between related molecules are 17% off, and 5 of the 5 that are clearly not zero have the right sign. The other methods' mean errors are PBE0-D3(BJ) 11.1% on 14, r²SCAN-D4 15.0% on 14, B2GP-PLYP-D3(BJ) 5.4% on 14, CCSD(T) 1.2% on 14.", "On 16 measured thresholds of dissociative ionisation (of halomethanes, three hydrides and three carbonyls), ωB97M-V is off by a mean of 0.25 eV (2.1%), which passes the limit of 3% that was set beforehand, as do its trends. It had no case like this one, so this counts as unchecked.", "Vertical affinities and the other thresholds have no check of their own."], "check_of_the_search": "120 of these molecules, of up to 25 atoms, were drawn at random and calculated again from other starts, with twice the search. Of 63 main-group ones, 59 kept their ionisation energies and adiabatic affinity within 0.05 eV (about 0.5% of an ionisation energy), and in 1 a value changed by over 0.2 eV or only one search found the ion. Of 57 with a transition metal, 54 kept their ionisation energies and adiabatic affinity within 0.05 eV (about 0.5% of an ionisation energy), and in none a value changed by over 0.2 eV or only one search found the ion.", "check_in_a_second_code": "Psi4 1.11 repeated ωB97M-V's single points for 56 small molecules drawn at random, from its own first guess and with no search for the electronic state. Of 99 adiabatic ionisation energies and affinities, 88 agree within 0.02 eV (about 0.2% of an ionisation energy, or 1% of an affinity), and 9 differ by over 0.1 eV. In 8 of those Psi4's total energies are the higher, as they would be if it stopped in a higher state. The median difference is 0.3 meV. ", "doubts": ["Some of these results are doubtful; see the notes after them."], "ionisation": {"vertical_ionisation_energy": {"eV": {"ωB97M-V": 9.5, "PBE0-D3(BJ)": 9.55, "r²SCAN-D4": 9.56, "B2GP-PLYP-D3(BJ)": 9.77, "CCSD(T)": 9.69}, "agreement": "They agree on its sign, and span 0.27 eV (3% of ωB97M-V's).", "of_which_eV": {"spin–orbit": -0.15}}, "adiabatic_ionisation_energy": {"eV": {"ωB97M-V": 9.26, "PBE0-D3(BJ)": 9.41, "r²SCAN-D4": 9.44, "B2GP-PLYP-D3(BJ)": 9.68, "CCSD(T)": 9.53}, "agreement": "They agree on its sign, and span 0.42 eV (5% of ωB97M-V's).", "of_which_eV": {"zero-point": -0.01, "spin–orbit": -0.12}}, "the_ion's_relaxation_from_the_neutral's_structure_in_ωB97M-V_eV": -0.26, "the_orbital_that_is_emptied_in_ωB97M-V": {"percent_on": {"Ir 5d": 76, "Ir 6s": 20}, "rms_radius_Å": 1.2, "without_that_electron_it_is_a": "doublet"}}, "attachment": {"vertical_electron_affinity": {"eV": {"ωB97M-V": 1.56, "PBE0-D3(BJ)": 1.6, "r²SCAN-D4": 1.61, "B2GP-PLYP-D3(BJ)": 1.67, "CCSD(T)": 1.57}, "agreement": "They agree on its sign, and span 0.11 eV (7% of ωB97M-V's).", "of_which_eV": {"spin–orbit": 0.04}}, "adiabatic_electron_affinity": {"eV": {"ωB97M-V": 2.02, "PBE0-D3(BJ)": 2.07, "r²SCAN-D4": 2.15, "B2GP-PLYP-D3(BJ)": 2.16, "CCSD(T)": 2.07}, "agreement": "They agree on its sign, and span 0.14 eV (7% of ωB97M-V's).", "of_which_eV": {"zero-point": 0.05, "spin–orbit": 0.01}}, "anion's_vertical_detachment_energy": {"eV": {"ωB97M-V": 2.56, "PBE0-D3(BJ)": 2.63, "r²SCAN-D4": 2.64, "B2GP-PLYP-D3(BJ)": 2.71, "CCSD(T)": 2.59}, "agreement": "They agree on its sign, and span 0.15 eV (6% of ωB97M-V's).", "of_which_eV": {"spin–orbit": 0.01}}, "the_ion's_relaxation_from_the_neutral's_structure_in_ωB97M-V_eV": -0.44, "the_extra_electron's_orbital_in_the_relaxed_anion_in_ωB97M-V": {"percent_on": {"Ir 5d": 38, "C 2p": 20, "C 2s": 15, "O 2p": 9, "Cl 3p": 8, "beyond the free atoms' filled and partly filled shells": 9}, "rms_radius_Å": 1.9, "without_that_electron_it_is_a": "singlet"}}, "breaking": {"a_threshold_is": "The least energy that an electron has to bring, for two parts at rest in their lowest forms. An ion can appear later than that, since no barrier or rate of breaking is calculated, and attachment happens only at the molecule's resonances, which aren't calculated either. A negative threshold means that the step gives out energy. To break a bond into neutrals or an ion pair, an electron usually has to excite the molecule first, which can take several eV more than the energy given. Only the breaks that are listed were calculated, and another, such as one within a ligand or the loss of H2 or HX, may need less.", "breaks": [{"parts": [{"species": "Ir(CO)2", "name": "dicarbonyliridium", "spins": {"Ir(CO)2": "doublet", "Ir(CO)2⁺": "singlet", "Ir(CO)2⁻": "singlet"}, "in_ωB97M-V_eV": {"adiabatic ionisation energy": 8.48, "adiabatic electron affinity": 1.62}}, {"species": "Cl", "name": "chlorine atom", "spins": {"Cl": "doublet", "Cl⁺": "triplet", "Cl⁻": "singlet"}, "in_ωB97M-V_eV": {"adiabatic ionisation energy": 12.99, "adiabatic electron affinity": 3.59}}], "thresholds": [{"bond dissociation energy at 0 K": "IrCl(CO)2 → Ir(CO)2 + Cl", "eV": {"ωB97M-V": 3.78, "PBE0-D3(BJ)": 4.0, "r²SCAN-D4": 4.18, "B2GP-PLYP-D3(BJ)": 3.98, "CCSD(T)": 3.93}, "agreement": "They agree on its sign, and span 0.40 eV (11% of ωB97M-V's).", "of_which_eV": {"zero-point": -0.07, "spin–orbit": -0.31}}, {"dissociative ionisation": "e⁻ + IrCl(CO)2 → Ir(CO)2⁺ + Cl + 2 e⁻", "eV": {"ωB97M-V": 12.26, "PBE0-D3(BJ)": 12.45, "r²SCAN-D4": 12.69, "B2GP-PLYP-D3(BJ)": 12.51, "CCSD(T)": 12.37}, "agreement": "They agree on its sign, and span 0.43 eV (4% of ωB97M-V's).", "of_which_eV": {"zero-point": -0.04, "spin–orbit": -0.03}, "dissociation_energy_of_IrCl(CO)2⁺_into_these_in_ωB97M-V_eV": 3.0}, {"dissociative ionisation": "e⁻ + IrCl(CO)2 → Ir(CO)2 + Cl⁺ + 2 e⁻", "eV": {"ωB97M-V": 16.76, "PBE0-D3(BJ)": 16.97, "r²SCAN-D4": 17.21, "B2GP-PLYP-D3(BJ)": 16.87, "CCSD(T)": 16.83}, "agreement": "They agree on its sign, and span 0.45 eV (3% of ωB97M-V's).", "of_which_eV": {"zero-point": -0.07, "spin–orbit": -0.28}, "dissociation_energy_of_IrCl(CO)2⁺_into_these_in_ωB97M-V_eV": 7.5}, {"dissociative attachment": "e⁻ + IrCl(CO)2 → Ir(CO)2⁻ + Cl", "eV": {"ωB97M-V": 2.16, "PBE0-D3(BJ)": 1.96, "r²SCAN-D4": 1.93, "B2GP-PLYP-D3(BJ)": 1.61, "CCSD(T)": 1.78}, "agreement": "They agree on its sign, and span 0.55 eV (25% of ωB97M-V's).", "of_which_eV": {"zero-point": -0.08, "spin–orbit": -0.02}, "dissociation_energy_of_IrCl(CO)2⁻_into_these_in_ωB97M-V_eV": 4.18}, {"dissociative attachment": "e⁻ + IrCl(CO)2 → Ir(CO)2 + Cl⁻", "eV": {"ωB97M-V": 0.19, "PBE0-D3(BJ)": 0.48, "r²SCAN-D4": 0.61, "B2GP-PLYP-D3(BJ)": 0.47, "CCSD(T)": 0.41}, "agreement": "They agree on its sign, and span 0.42 eV (221% of ωB97M-V's).", "of_which_eV": {"zero-point": -0.07, "spin–orbit": -0.27}, "dissociation_energy_of_IrCl(CO)2⁻_into_these_in_ωB97M-V_eV": 2.21}, {"ion pair": "e⁻ + IrCl(CO)2 → Ir(CO)2⁺ + Cl⁻ + e⁻", "eV": {"ωB97M-V": 8.68, "PBE0-D3(BJ)": 8.93, "r²SCAN-D4": 9.12, "B2GP-PLYP-D3(BJ)": 9.0, "CCSD(T)": 8.85}, "agreement": "They agree on its sign, and span 0.44 eV (5% of ωB97M-V's).", "of_which_eV": {"zero-point": -0.04, "spin–orbit": 0.01}}]}, {"parts": [{"species": "IrCl(CO)", "name": "carbonylchloroiridium", "spins": {"IrCl(CO)": "triplet", "IrCl(CO)⁺": "doublet", "IrCl(CO)⁻": "doublet"}, "in_ωB97M-V_eV": {"adiabatic ionisation energy": 9.22, "adiabatic electron affinity": 3.15}}, {"species": "CO", "name": "carbon monoxide", "spins": {"CO": "singlet", "CO⁺": "doublet"}, "in_ωB97M-V_eV": {"adiabatic ionisation energy": 14.21}, "notes": ["No form of CO⁻ was found that holds its electron and lies less than 1 eV above CO, in ωB97X-D3(BJ) and without zero-point energy."]}], "thresholds": [{"bond dissociation energy at 0 K": "IrCl(CO)2 → IrCl(CO) + CO", "eV": {"ωB97M-V": 2.24, "PBE0-D3(BJ)": 2.68, "r²SCAN-D4": 2.92, "B2GP-PLYP-D3(BJ)": 2.82, "CCSD(T)": 2.56}, "agreement": "They agree on its sign, and span 0.68 eV (30% of ωB97M-V's).", "of_which_eV": {"zero-point": -0.12, "spin–orbit": -0.33}}, {"dissociative ionisation": "e⁻ + IrCl(CO)2 → IrCl(CO)⁺ + CO + 2 e⁻", "eV": {"ωB97M-V": 11.46, "PBE0-D3(BJ)": 11.89, "r²SCAN-D4": 12.07, "B2GP-PLYP-D3(BJ)": 12.04, "CCSD(T)": 11.76}, "agreement": "They agree on its sign, and span 0.61 eV (5% of ωB97M-V's).", "of_which_eV": {"zero-point": -0.1, "spin–orbit": -0.23}, "dissociation_energy_of_IrCl(CO)2⁺_into_these_in_ωB97M-V_eV": 2.2}, {"dissociative ionisation": "e⁻ + IrCl(CO)2 → IrCl(CO) + CO⁺ + 2 e⁻", "eV": {"ωB97M-V": 16.46, "PBE0-D3(BJ)": 16.65, "r²SCAN-D4": 16.75, "B2GP-PLYP-D3(BJ)": 16.84, "CCSD(T)": 16.56}, "agreement": "They agree on its sign, and span 0.38 eV (2% of ωB97M-V's).", "of_which_eV": {"zero-point": -0.11, "spin–orbit": -0.33}, "dissociation_energy_of_IrCl(CO)2⁺_into_these_in_ωB97M-V_eV": 7.19}, {"dissociative attachment": "e⁻ + IrCl(CO)2 → IrCl(CO)⁻ + CO", "eV": {"ωB97M-V": -0.9, "PBE0-D3(BJ)": -0.48, "r²SCAN-D4": -0.34, "B2GP-PLYP-D3(BJ)": -0.65, "CCSD(T)": -0.82}, "agreement": "They agree on its sign, and span 0.56 eV (62% of ωB97M-V's).", "of_which_eV": {"zero-point": -0.11, "spin–orbit": -0.28}, "dissociation_energy_of_IrCl(CO)2⁻_into_these_in_ωB97M-V_eV": 1.12}, {"ion pair": "e⁻ + IrCl(CO)2 → IrCl(CO)⁻ + CO⁺ + e⁻", "eV": {"ωB97M-V": 13.31, "PBE0-D3(BJ)": 13.5, "r²SCAN-D4": 13.49, "B2GP-PLYP-D3(BJ)": 13.38, "CCSD(T)": 13.18}, "agreement": "They agree on its sign, and span 0.32 eV (2% of ωB97M-V's).", "of_which_eV": {"zero-point": -0.1, "spin–orbit": -0.28}}]}], "notes": ["In ωB97M-V the lowest dissociative ionisation here is e⁻ + IrCl(CO)2 → IrCl(CO)⁺ + CO + 2 e⁻, at 11.46 eV. It's the lowest in the other methods too.", "In ωB97M-V the lowest dissociative attachment here is e⁻ + IrCl(CO)2 → IrCl(CO)⁻ + CO, at -0.90 eV. It's the lowest in the other methods too."]}, "structures": [{"species": "IrCl(CO)2", "spin": "singlet", "in_ωB97X-D3(BJ)": {"parts": [{"part": "Ir", "count": 1, "Hirshfeld_charge_e": 0.13}, {"part": "Cl", "count": 1, "distances_Å": {"Ir–Cl": 2.232}, "Hirshfeld_charge_e": -0.2}, {"part": "CO", "count": 2, "distances_Å": {"Ir–C": 1.824}, "Hirshfeld_charge_e": 0.03}], "angles_degrees": {"C–Ir–C": [83], "C–Ir–Cl": [138]}, "zero_point_energy_eV": 0.507, "harmonic_wavenumbers_cm⁻¹": "13 99 117 393 438 457 535 564 565 687 2123 2192", "atoms_Å": "Ir 0.000 0.000 0.000; Cl 0.479 1.311 -1.741; C 0.830 -0.643 1.492; O 1.400 -1.013 2.407; C -1.416 -0.961 0.633; O -2.334 -1.542 0.979"}}, {"species": "IrCl(CO)2⁺", "spin": "doublet", "⟨S²⟩_in_ωB97M-V": 0.75, "spins_relaxed": ["doublet", "quartet"], "starts_relaxed": {"by the learned potential": 22, "by DFT": 8}, "in_ωB97X-D3(BJ)": {"parts": [{"part": "Ir", "count": 1, "Hirshfeld_charge_e": 0.48, "Hirshfeld_spin": 0.77}, {"part": "Cl", "count": 1, "distances_Å": {"Ir–Cl": 2.179}, "Hirshfeld_charge_e": 0.02, "Hirshfeld_spin": 0.19}, {"part": "CO", "count": 1, "distances_Å": {"Ir–C": 1.962}, "Hirshfeld_charge_e": 0.24, "Hirshfeld_spin": 0.03}, {"part": "CO", "count": 1, "distances_Å": {"Ir–C": 1.849}, "Hirshfeld_charge_e": 0.25, "Hirshfeld_spin": 0.0}], "angles_degrees": {"C–Ir–C": [89], "C–Ir–Cl": [103, 157]}, "zero_point_energy_eV": 0.498, "harmonic_wavenumbers_cm⁻¹": "70 78 103 403 409 423 435 442 521 584 2264 2303", "atoms_Å": "Ir 0.000 0.000 0.000; Cl -0.437 1.208 -1.761; C 1.115 -0.988 1.276; O 1.809 -1.552 1.951; C -0.998 -1.530 -0.285; O -1.618 -2.443 -0.496"}}, {"species": "IrCl(CO)2⁻", "spin": "doublet", "⟨S²⟩_in_ωB97M-V": 0.76, "starts_relaxed": {"by the learned potential": 18, "by DFT": 7}, "in_ωB97X-D3(BJ)": {"parts": [{"part": "Ir", "count": 1, "Hirshfeld_charge_e": -0.12, "Hirshfeld_spin": 0.55}, {"part": "Cl", "count": 1, "distances_Å": {"Ir–Cl": 2.364}, "Hirshfeld_charge_e": -0.43, "Hirshfeld_spin": 0.08}, {"part": "CO", "count": 1, "distances_Å": {"Ir–C": 1.826}, "Hirshfeld_charge_e": -0.24, "Hirshfeld_spin": 0.19}, {"part": "CO", "count": 1, "distances_Å": {"Ir–C": 1.83}, "Hirshfeld_charge_e": -0.21, "Hirshfeld_spin": 0.17}], "angles_degrees": {"C–Ir–C": [95], "C–Ir–Cl": [121, 144]}, "zero_point_energy_eV": 0.459, "harmonic_wavenumbers_cm⁻¹": "37 83 96 303 334 347 501 524 557 649 1953 2014", "atoms_Å": "Ir 0.000 0.000 0.000; Cl 0.035 1.642 -1.700; C 0.999 -0.807 1.298; O 1.532 -1.390 2.153; C -1.514 -0.972 0.335; O -2.371 -1.676 0.683"}}], "notes_on_the_results": {"doubts": ["ωB97M-V is 0.38 eV from CCSD(T) for e⁻ + IrCl(CO)2 → Ir(CO)2⁻ + Cl, so the main value is unsure.", "The spin–orbit shift, which is only rough for a transition metal's ions, is 0.33 eV for e⁻ + IrCl(CO)2 → IrCl(CO) + CO⁺ + 2 e⁻ (and over 0.3 eV for 2 more thresholds).", "The triplet of Ir(CO)2⁺ lies too close to its singlet to be sure of its spin."]}, "run_times": ["ωB97X-D3(BJ) relaxations of a neutral species, with its vibrations, and its single points in four functionals and with spin–orbit coupling, and its ions at that structure, its Hartree–Fock orbitals and its dipole in small fields, in PySCF (6 atoms): 390 s on 8 vCPUs (AMD EPYC).", "CCSD(T) in a quadruple-zeta basis, in PySCF, 18 runs (4 to 6 atoms): 144 to 3,357 s each on 16 vCPUs (AMD EPYC, Intel Xeon).", "search over the ions' shapes, conformers and spins, with the learned potential OrbMol-v2, 3 runs (4 to 6 atoms): 22 to 35 s each on 4 vCPUs (AMD EPYC).", "ωB97X-D3(BJ) relaxations of a cation, with its vibrations, and its single points in four functionals and with spin–orbit coupling, in PySCF (6 atoms): 857 s on 8 vCPUs (Intel Xeon).", "ωB97X-D3(BJ) relaxations of an anion, with its vibrations, and its single points in four functionals and with spin–orbit coupling, in PySCF (6 atoms): 670 s on 8 vCPUs (Intel Xeon).", "ωB97X-D3(BJ) relaxations of a neutral species, with its vibrations, and its single points in four functionals and with spin–orbit coupling, and its ions at that structure, its Hartree–Fock orbitals and its dipole in small fields, in PySCF, 4 runs (1 to 5 atoms): 20 to 930 s each on 4 vCPUs (AMD EPYC).", "ωB97X-D3(BJ) relaxations of a cation, with its vibrations, and its single points in four functionals and with spin–orbit coupling, in PySCF, 4 runs (1 to 5 atoms): 14 to 709 s each on 4 vCPUs (AMD EPYC).", "ωB97X-D3(BJ) relaxations of an anion, with its vibrations, and its single points in four functionals and with spin–orbit coupling, in PySCF, 3 runs (1 to 5 atoms): 13 to 596 s each on 4 vCPUs (AMD EPYC, Intel Xeon).", "CCSD(T) in a quadruple-zeta basis, in PySCF, 5 runs (1 to 2 atoms): 6 to 11 s each on 4 vCPUs (AMD EPYC).", "ωB97X-D3(BJ) relaxations of an anion, in PySCF (2 atoms): 14 s on 4 vCPUs (AMD EPYC)."]}